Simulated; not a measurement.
{"material": "amorphous Bi₁₃Al₈Te₇₉ oxide", "family": "optical oxide films and glasses", "design": {"base": "Te", "second": "Bi", "second_percent": 13, "third": "Al", "third_percent": 8, "fourth": null, "fourth_percent": 0}, "nominal_atomic_percent": {"Al": 2.76, "Bi": 4.49, "O": 65.46, "Te": 27.29}, "method": "One cell of this glass, which learned potentials quenched from the melt and DFT then relaxed. One cell's values scatter about the glass's. Springs kept the hot anions from pairing. So fast a quench leaves more disorder than a real glass has, and the composition may really crystallise or unmix. VASP then calculated the cells in r²SCAN+rVV10 at one k-point, without spin. A learned potential proposes how the ions follow a strain or a field, and directions in which it slides are pinned. That can leave one cell's modulus a fifth too high. The moduli are Voigt's averages, an upper bound. Neighbours are counted within 1.32 times the cation's usual distance to its three nearest anions, and their means are over the cations. The mean bond length averages each kind of bond's median. The formation energy is from the elements' crystals and molecules, with no correction. The electrons' responses are plain r²SCAN's. The spectrum is of independent electrons on a finer mesh, with the empty bands raised by HSE06's shift. Tauc's line is fitted where α is 30,000 to 200,000 per cm, and no gap is given where it ends well below the cells' lowest transitions. The index is at 633 nm, from ε∞ in a finite field, with that spectrum's dispersion.", "check_against_measurements": {"summary": "Against measurements on dense films and bulk glasses of oxides and oxynitrides, this method's mean error, and its root-mean-square error in a change, were: density 1% low and 5% (45 cases); Young's modulus 18% low and 21% (29 cases); index 1% high and 3% (34 cases); dielectric constant κ 3% low and 37% (76 cases); Tauc gap 13% low and 23% (31 cases, and 1 with no value). Over amorphous materials of all sorts, they were 1% high and 2% for 50 bond lengths, and 1% high and 13% for 53 coordination numbers. No formation energy or thermal conductivity was compared.", "properties": {"density": {"bar": "met", "least_change_taken_as_resolved": "12%"}, "Young's modulus": {"bar": "missed, with an error in a change of 21% (23% among films), against a bar of 11% and 64% for predicting no change", "least_change_taken_as_resolved": "26%"}, "refractive index": {"bar": "missed, with an error in a change of 4.1% among films, against a bar of 3.5% and 19% for predicting no change", "least_change_taken_as_resolved": "7%"}, "dielectric constant κ": {"bar": "missed, with an error in a change of 37% (45% among films), against a bar of 15% and 90% for predicting no change", "least_change_taken_as_resolved": "57%"}, "Tauc gap": {"bar": "missed, with an error in a change of 23%, against a bar of 9% and 39% for predicting no change", "least_change_taken_as_resolved": "26%"}, "mean bond length": {"bar": "missed, with an error in a change of 2.7% among films, against a bar of 2% and 22% for predicting no change", "least_change_taken_as_resolved": "4%"}, "mean coordination number": {"bar": "missed, with an error in a change of 13% (15% among films), against a bar of 10% and 69% for predicting no change", "least_change_taken_as_resolved": "17%"}}}, "atoms_in_the_cell": {"Al": 3, "Bi": 5, "O": 66, "Te": 27}, "density_g_per_cm3": 5.732, "youngs_modulus_gpa": 45.979, "mean_coordination": 4.2, "mean_bond_length_angstrom": 2.021, "formation_energy_ev_per_atom": -1.291, "static_dielectric_constant": 23.697, "refractive_index": 2.164, "tauc_gap_ev": 3.774, "bulk_modulus_gpa": 30.908, "shear_modulus_gpa": 18.361, "electronic_dielectric_constant": 4.415, "hse06_gap_between_levels_at_gamma_ev": 3.815, "failures": [], "structure_from_the_learned_potential": {"cubic_cell_side_angstrom": 11.635, "positions_angstrom": {"Al": [[6.984, 0.718, 7.82], [5.409, 9.739, 6.773], [6.843, 2.877, 5.546]], "Bi": [[0.216, 8.645, 3.671], [1.0, 4.72, 4.749], [9.251, 5.119, 4.831], [10.128, 2.502, 7.294], [2.678, 11.049, 1.307]], "O": [[3.204, 1.567, 7.482], [2.335, 7.282, 4.497], [6.35, 0.978, 9.459], [2.241, 4.489, 2.389], [10.012, 1.178, 3.205], [10.836, 0.274, 9.984], [9.065, 2.23, 9.67], [7.26, 0.928, 2.701], [11.633, 10.81, 4.199], [3.025, 7.267, 1.724], [4.509, 9.797, 5.221], [8.92, 6.901, 9.415], [0.38, 6.491, 2.199], [4.994, 3.306, 10.138], [1.894, 11.594, 9.659], [1.746, 8.85, 8.848], [8.533, 11.582, 8.276], [1.362, 5.631, 6.857], [5.692, 3.778, 2.48], [2.436, 9.617, 3.201], [1.2, 2.425, 11.313], [0.517, 9.214, 1.632], [4.228, 7.394, 10.512], [8.013, 4.891, 2.234], [0.27, 8.631, 6.545], [10.454, 4.481, 3.118], [2.225, 4.221, 9.209], [2.521, 1.41, 1.987], [6.678, 9.901, 3.072], [8.194, 2.939, 4.392], [7.483, 7.589, 1.876], [4.561, 11.292, 2.628], [9.46, 4.769, 7.807], [9.594, 9.563, 2.961], [9.613, 6.974, 3.395], [9.231, 9.63, 10.044], [10.63, 0.817, 6.021], [7.96, 10.016, 0.645], [11.43, 4.549, 0.543], [6.969, 6.541, 7.783], [3.335, 0.574, 4.767], [6.367, 9.197, 9.73], [9.19, 4.648, 10.793], [4.255, 0.737, 11.261], [9.284, 7.701, 6.569], [0.444, 9.639, 10.821], [6.748, 8.716, 6.353], [11.075, 6.364, 5.397], [4.173, 4.924, 7.2], [6.534, 5.588, 11.415], [10.232, 2.154, 0.485], [5.153, 9.354, 0.665], [0.688, 2.025, 8.168], [4.183, 4.992, 4.47], [4.259, 9.12, 7.944], [5.897, 11.377, 6.911], [6.592, 4.505, 6.115], [2.003, 10.747, 6.919], [2.267, 2.974, 5.24], [5.343, 2.377, 4.808], [0.525, 0.108, 1.158], [10.002, 8.178, 0.444], [7.552, 2.054, 6.872], [10.871, 3.723, 5.631], [6.569, 6.265, 4.112], [3.899, 5.007, 0.425]], "Te": [[2.73, 5.663, 8.166], [2.411, 8.946, 7.064], [2.254, 1.926, 9.24], [1.976, 5.758, 1.047], [7.868, 8.221, 7.831], [5.096, 11.498, 4.485], [8.5, 2.302, 2.596], [10.82, 10.031, 0.625], [8.168, 5.15, 9.139], [10.247, 5.784, 1.682], [4.177, 3.282, 3.538], [10.653, 3.353, 10.715], [11.066, 7.05, 7.147], [2.003, 1.212, 6.019], [5.735, 1.818, 11.029], [8.288, 8.415, 11.176], [0.729, 2.003, 1.469], [4.589, 9.216, 10.296], [5.409, 5.886, 5.757], [6.375, 5.754, 2.147], [9.931, 11.452, 4.607], [8.936, 0.313, 10.091], [3.561, 8.104, 3.379], [6.319, 10.758, 1.407], [0.435, 10.504, 9.106], [8.177, 8.383, 3.481], [4.904, 5.358, 10.528]]}}, "structure_relaxed_by_dft": {"cubic_cell_side_angstrom": 11.769, "positions_angstrom": {"Al": [[7.012, 0.757, 7.897], [5.464, 9.875, 6.82], [6.914, 2.908, 5.578]], "Bi": [[0.223, 8.752, 3.654], [1.042, 4.806, 4.849], [9.404, 5.15, 4.889], [10.226, 2.511, 7.357], [2.74, 11.156, 1.35]], "O": [[3.147, 1.622, 7.487], [2.276, 7.393, 4.516], [6.346, 1.131, 9.505], [2.192, 4.603, 2.51], [10.108, 1.177, 3.246], [10.923, 0.267, 10.064], [9.266, 2.303, 9.704], [7.355, 0.961, 2.729], [0.036, 10.959, 4.15], [3.017, 7.352, 1.781], [4.597, 9.951, 5.24], [8.808, 6.822, 9.448], [0.369, 6.634, 2.221], [4.76, 3.196, 10.451], [1.795, 11.763, 9.632], [1.709, 9.027, 8.855], [8.577, 0.029, 8.381], [1.495, 5.766, 6.901], [5.862, 3.924, 2.655], [2.473, 9.7, 3.223], [1.201, 2.555, 11.59], [0.546, 9.356, 1.59], [4.554, 7.384, 10.761], [8.194, 4.992, 2.346], [0.104, 8.802, 6.535], [10.642, 4.604, 3.176], [2.265, 4.153, 9.104], [2.564, 1.397, 2.034], [6.831, 10.019, 3.103], [8.304, 2.935, 4.448], [7.66, 7.697, 1.919], [4.649, 11.396, 2.689], [9.652, 4.699, 8.01], [9.759, 9.647, 2.945], [9.766, 7.068, 3.454], [9.29, 9.766, 10.128], [10.8, 0.812, 6.024], [8.036, 10.142, 0.649], [11.57, 4.649, 0.621], [6.848, 6.515, 7.682], [3.385, 0.576, 4.813], [6.397, 9.429, 9.992], [9.405, 4.69, 10.949], [4.338, 0.496, 11.386], [9.282, 7.685, 6.688], [0.422, 9.782, 10.883], [6.814, 8.84, 6.443], [11.188, 6.433, 5.5], [4.299, 5.025, 7.288], [6.582, 5.29, 11.523], [10.387, 2.211, 0.49], [5.207, 9.459, 0.787], [0.619, 2.07, 8.168], [4.257, 5.071, 4.566], [4.245, 9.241, 7.916], [5.943, 11.515, 6.994], [6.685, 4.56, 6.059], [2.037, 10.939, 6.933], [2.303, 2.989, 5.228], [5.391, 2.42, 4.852], [0.579, 0.119, 1.106], [10.124, 8.34, 0.392], [7.574, 2.079, 6.923], [11.011, 3.773, 5.692], [6.681, 6.414, 4.15], [3.922, 5.068, 0.581]], "Te": [[2.81, 5.691, 8.236], [2.45, 9.149, 7.112], [2.203, 1.94, 9.178], [1.996, 5.819, 1.132], [7.812, 8.121, 7.911], [5.141, 11.65, 4.543], [8.615, 2.305, 2.662], [10.973, 10.149, 0.588], [8.359, 4.982, 9.36], [10.372, 5.906, 1.771], [4.29, 3.414, 3.618], [10.97, 3.433, 10.961], [11.138, 7.23, 7.189], [2.0, 1.23, 5.967], [5.696, 1.732, 11.152], [8.387, 8.603, 11.291], [0.767, 1.966, 1.561], [4.678, 9.236, 10.634], [5.538, 5.994, 5.894], [6.55, 5.843, 2.264], [10.119, 11.565, 4.639], [9.043, 0.444, 10.158], [3.557, 8.167, 3.44], [6.424, 10.881, 1.482], [0.361, 10.626, 9.165], [8.339, 8.499, 3.507], [4.896, 5.261, 10.767]]}}, "run_times": ["melt and quench on the learned potential PET-MAD-S 1.6 (with VASP's single points, to correct its pressure), 6 runs (99 to 101 atoms): 3,565 to 7,773 s each on 4 vCPUs (AMD EPYC, Intel Xeon).", "r²SCAN+rVV10 relaxation in VASP, 6 runs (99 to 101 atoms): 460 to 1,570 s each on 16 vCPUs (AMD EPYC).", "r²SCAN response to a field in VASP, 4 runs (99 to 101 atoms): 1,471 to 6,855 s each on 16 vCPUs (AMD EPYC).", "a step, with no result: 1,917 s on 16 vCPUs (Intel Xeon).", "r²SCAN+rVV10 elastic constants in VASP, with no result: 1,122 s on 16 vCPUs (AMD EPYC).", "HSE06 levels in VASP, 4 runs (99 to 101 atoms): 178 to 265 s each on 16 vCPUs (AMD EPYC, Intel Xeon).", "r²SCAN optical spectrum in VASP, 4 runs (99 to 101 atoms): 609 to 845 s each on 16 vCPUs (AMD EPYC).", "r²SCAN+rVV10 force constants in VASP, 3 runs (99 to 101 atoms): 538 to 656 s each on 16 vCPUs (AMD EPYC).", "r²SCAN+rVV10 elastic constants in VASP, 5 runs (99 to 101 atoms): 818 to 2,106 s each on 16 vCPUs (AMD EPYC, Intel Xeon)."]}